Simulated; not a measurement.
{"formula": "RbNiRhCl6", "space_group": "P312", "property": "band gap", "method": {"name": "HSE06, without phonons or spin–orbit coupling", "program": "dft", "known_error": "In our tests on 44 magnetic insulators of 3d metals, HSE06 missed the measured gap, mostly an edge of absorption, by 0.7 eV on average, and was usually too wide."}, "notes": ["The least direct gap is taken within one spin.", "HSE06's band edges were sought on its k-mesh, at points where the ground state's bands lie at or near their edges, and where its own levels pointed to a narrower gap. So a place that symmetry doesn't fix is usually taken from those bands, and is only rough.", "Excitations within a partly filled d shell can absorb light far below this gap.", "Coordinates of k are in the reciprocal axes of the conventional cell.", "The remaining notes are on the crystal's structure and ground state.", "r²SCAN+U+rVV10 can choose the wrong magnetic order, or give one to a crystal that really has none."], "caution": "The crystal's structure or ground state is in some doubt; see the notes after the results.", "values": {"band_gap_eV": 3.59, "gap_type": "between opposite spins", "valence_top_at": "M", "conduction_bottom_at": "near k = (0.24, 0.21, 0.36)", "least_direct_gap_eV": 3.63, "least_direct_gap_at": "near k = (0.24, 0.21, 0.31)", "sizes_of_the_largest_moments_within_atomic_spheres_μB": {"Ni": 1.69}}, "structure": {"cell": {"a": 6.118, "c": 7.387}, "sites": [["Rb", "1a", 0, 0, 0], ["Ni", "1d", "1/3", "2/3", 0.5], ["Rh", "1f", "2/3", "1/3", 0.5], ["Cl", "6l", 0.3639, 0.0073, 0.3192]], "relaxed_in": "r²SCAN+U+rVV10 (U = 2.4 eV on Ni)", "starting_structure": "a calculated one from the Alexandria database"}, "ground_state": {"method": "r²SCAN+U+rVV10", "program": "dft", "energy_above_hull_meV_per_atom": 37, "band_gap_eV": 2.25, "magnetic_order": "ferromagnetic", "kind_of_order_is_decided_in_this_method": false}, "notes_on_the_results": {"notes": ["The valence top is in the minority spin, and the conduction bottom in the other.", "The remaining notes are on the crystal's structure and ground state.", "The magnetic order is undecided, since the lowest states are too close to rank with confidence."]}, "run_times": {"this_property": ["HSE06 single point with band energies (9 atoms, 48 k-points, bands at 4 k-points, spin-polarised): 90 s on 16 vCPUs (Intel Xeon)."]}}